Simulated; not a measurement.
{"formula": "Ag2P3", "space_group": "C2/m", "property": "point defect", "of": {"defect": "P vacancy", "site": ["P", "8j", 0.1698, 0.3814, 0.6846]}, "method": {"name": "r²SCAN supercell at one k-point, searched from several starting structures in PBEsol, corrected for its size, and set against HSE06's band edges", "program": "VASP 6.6.1, with our DFT code for the band edges and the permittivity, and pydefect 0.10.1 for the correction", "known_error": "This sort of defect wasn't checked systematically, but donors' levels deeper than 0.1 eV were 0.4 eV from measured ones on average, and anion vacancies' 0.6 eV; formation energies were 0.5 eV off for Schottky and Frenkel pairs, nearly all in halides, and a like calculation of neutral oxygen vacancies was 0.8 eV off."}, "notes": ["Only the nearest neighbours are listed, so longer bonds may be left out."], "structure": {"cell": {"a": 5.984, "b": 14.839, "c": 4.681, "beta": 109.64}, "sites": [["Ag", "4e", 0.25, 0.25, 0], ["Ag", "4h", 0, 0.1007, 0.5], ["P", "4i", 0.32, 0, 0.0256], ["P", "8j", 0.1698, 0.3814, 0.6846]], "relaxed_in": "r²SCAN", "starting_structure": "a calculated one, made by putting other elements into a structure from the Materials Project or the Crystallography Open Database and relaxing it with the learned potential PET-OMat"}, "values": {"host_band_gap_eV": 1.02, "stable_charges": [1, -1], "transition_levels": [{"charges": "+1/-1", "above_valence_band_eV": 0.68, "below_conduction_band_eV": 0.34}], "formation_energy_with_fermi_level_at_valence_band_top_eV": {"+1": 1.27, "0": 2.09, "-1": 2.63}, "formation_energy_with_fermi_level_in_mid_gap_eV": 1.78, "growth_for_these_energies": {"favours_the_defect": "most", "chemical_potentials_from_elements_at_0_K_eV": {"P": -0.08}, "in_equilibrium_with": ["the phases into which the crystal would decompose, in its place", "elemental Ag", "solid Ag₃P₁₁ from the Materials Project"]}}, "ground_state": {"method": "r²SCAN", "program": "our DFT code", "energy_above_hull_meV_per_atom": 14, "magnetic_order": "none"}, "notes_on_the_results": {"notes": ["Charges from +3 to −1 were calculated, in a supercell of 50 atoms whose images lie 9.8 Å apart. There, at one mean-value k-point, away from Γ, VASP relaxed 15 defect structures with PBEsol, and then, with r²SCAN, the best at each charge that the defect held. A relaxation stops, often at its first step in the second functional, once it is predicted to gain under 4 meV more in the first or 8 meV in the second, and that gain is counted. One that runs out of steps may have up to 50 meV left. The size correction (after Kumagai and Oba) uses a static permittivity of 13.4 to 17.9 by axis. Of two sites it is on the one that is lowest at a charge of +1, by 0.04 eV in PBEsol. Its other charges were started only there, and on another site its levels may differ.", "Aligned by the mean electrostatic potential, HSE06's valence-band top lies 0.35 eV below r²SCAN's, and its conduction-band bottom 0.06 eV above r²SCAN's, whose gap is 0.61 eV with the supercell's settings. Unless it is said below, a deep level stays put while those edges move, so its depth changes by that edge's shift.", "The level (+1/−1) takes more than one electron at once (negative U), and there the charge 0 lies 0.14 eV higher.", "At a charge of +1, one P atom nearby moves 1.0 Å, to lie between two empty sites, and then has 2 P at 2.29 Å and 3 Ag at 2.70 to 2.78 Å. At a charge of −1, its 2 nearest P (at first 2.18 to 2.21 Å away) move by up to 0.1 Å outwards and 0.4 Å inwards, and its 2 nearest Ag (at first 2.39 to 2.42 Å away) move about 0.4 Å inwards.", "These energies put the crystal 14 meV per atom above its competing phases of other formulas, which is within the functional's error, so it is taken as level with them, which narrows the chemical potentials' range or fixes them.", "The following capture's numbers are only for information, and aren't settled, since its level may in truth be shallow. At a charge of −1 the defect can capture a hole from the valence-band top, which frees 0.53 eV. The atoms then move, by 16.5 amu^½ Å in mass-weighted distance, and give 0.05 eV to phonons, so the emission peaks at 0.48 eV. Of that relaxation, 0.02 eV is the correction for the cell's size, mostly for the ions' polarisation beyond it. The motion and its forces are only those within the cell. They relax too little within the cell for the phonons' energy to be told from noise, but by a classical estimate the band is 0.12 eV wide at half its height at 300 K. As it came, that energy is 55 meV, for a Huang–Rhys factor of 0.9, which is only for information. The two states' parabolas cross 1.1 eV up, which is the classical barrier to capture without light. Any error in HSE06's gap passes into these energies. This capture is at the level (0/−1), 0.53 eV above the valence-band top and 0.48 eV below the conduction-band bottom. That isn't among the levels above, since the state at a charge of 0 misses being stable by 0.14 eV where it comes nearest. In that state, with one unpaired electron and 39% of the atoms' spin on three Ag and one P, its 2 nearest P (at first 2.18 to 2.21 Å away) move about 0.5 Å inwards, and its 2 nearest Ag (at first 2.39 to 2.42 Å away) move by 0.1 to 0.4 Å inwards, and two P have formed a bond of 2.34 Å.", "The remaining notes are on the crystal's structure and ground state.", "At its size, the gap in r²SCAN is typically 20 to 40% too narrow, by our tests, and can be under half the real one."]}, "run_times": {"this_property": ["Our DFT code, r²SCAN single point (10 atoms, 48 k-points): 8 s on 4 vCPUs (Intel Xeon Platinum 8488C).", "Our DFT code, HSE06 single point with band energies (10 atoms, 81 k-points, bands at 8 k-points): 2.7 min on 16 vCPUs (Intel Xeon).", "Our DFT code, r²SCAN single point with band energies (10 atoms, 108 k-points, bands at 4 k-points): 3 s on one H100 GPU.", "Our DFT code, r²SCAN DFPT Γ-point phonons, permittivity and Born charges with their ground state (10 atoms, 135 k-points, further k-points of its own for the field's response): 67 s on 16 vCPUs (AMD EPYC).", "pydefect, finite-size charge corrections, 15 runs: 2 to 3 s each on 4 vCPUs, summing to 38 s.", "Its runs, timed or not, include those on the perfect crystal, and any on an element, but not those behind its hull of competing phases."]}}